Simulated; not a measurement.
{"formula": "La2AuO4", "space_group": "I4/mmm", "property": "optical response and colour of a metal", "method": {"name": "r²SCAN", "program": "dft", "known_error": "In our tests on 21 metals, its reflectance near 633 nm missed the measured one by 4 percentage points in the median, but by 19 to 28 in copper, TiN and AuAl₂, and in an earlier test by 38 in VN."}, "notes": ["The spectrum is that of independent particles, without local fields or spin–orbit coupling. The free electrons' damping isn't calculated, but taken as 0.1 eV. The transitions between bands are smeared by 0.1 eV, and their lifetimes, which would smooth peaks and dips, are left out.", "A reflectance is a flat surface's at normal incidence, and the colour is that of its mirror reflection in daylight. They and ε are means over polarisations. The film is free-standing and has that mean ε, and the sunlight is AM1.5G. The sphere is far smaller than the wavelength, and a value for a range is a mean over photon energy. The dip is the lowest clear local minimum from 390 to 750 nm, and its place is only rough.", "r²SCAN misplaces the f levels of La, so the transitions from or to them are unreliable.", "The lowest plasmon is taken as the first energy at which ε₁ rises through zero with an ε₂ under 2, or under 5 if that zero is sharp. The strongest peak of energy loss can lie far higher."], "values": {"unscreened_plasma_energy_of_free_electrons_eV": 3.91, "least_unscreened_plasma_energy_over_polarisations_eV": 0.02, "polarisation_of_plasmon_and_onset": "across c", "lowest_plasmon_eV": 2.0, "interband_onset_eV": 3.01, "width_of_clear_window_above_plasmon_eV": 1.01, "reflectance_percent": {"450 nm": 12, "550 nm": 6, "633 nm": 32, "650 nm": 43}, "permittivity_at_633_nm": {"ε1": 1.5, "ε2": 0.24}, "dip_in_reflectance": {"wavelength_nm": 570, "reflectance_percent": 5}, "interband_ε2": {"0.5 eV": 0.0, "0.75 eV": 0.0, "1 eV": 0.0, "1.25 eV": 0.0, "1.5 eV": 0.01, "2 eV": 0.04, "3 eV": 0.65, "5 eV": 2.4}, "colour_CIELAB": {"L*": 36, "a*": 32, "b*": -9, "C*": 33}, "sunlight_absorbed_by_an_opaque_piece_percent": 57, "daylight_through_a_10_nm_film_percent": 97, "width_of_hyperbolic_range_eV": 1.64, "absorption_of_a_small_sphere_in_water_um2_per_um3": {"400 to 700 nm": 3.0, "700 to 1350 nm": 31}, "mean_interband_ε2_from_800_to_2500_nm": 0.0}, "structure": {"cell": {"a": 4.173, "c": 12.402}, "sites": [["La", "4e", 0, 0, 0.3476], ["Au", "2a", 0, 0, 0], ["O", "4c", 0, 0.5, 0], ["O", "4d", 0, 0.5, 0.25]], "relaxed_in": "r²SCAN", "starting_structure": "a calculated one from the Alexandria database"}, "ground_state": {"method": "r²SCAN", "program": "dft", "energy_above_hull_meV_per_atom": 93, "magnetic_order": "none"}, "notes_on_the_results": {"notes": ["The free electrons' plasma energy is 3.91 eV (4.8 across c and 0.0 along c). The plasmon is given for light polarised across c, where the crystal conducts best. With the transitions between bands, the lowest plasmon lies at 2.00 eV, where that polarisation's ε₁ rises through zero and ε₂, with the free electrons' part, is 0.34. By axis, the lowest plasmons are: 2.00 eV across c and none under 8 eV along c.", "Up to 8 eV, the mean ε₂ of the transitions between bands has local peaks of 2.9 at 3.6 eV, 5.2 at 6.0 eV and 5.0 at 6.8 eV. For light polarised across c, the ε₂ of the transitions between bands first reaches 1 at 3.01 eV. It stays under 1 from the plasmon up to 3.01 eV, which is a clear window of 1.01 eV.", "At 633 nm, by axis, ε is −0.26 + 0.36i across c and 4.9 + 0.02i along c. Depending on the polarisation, it reflects 41% across c and 14% along c, a contrast of 27 points.", "Between 0.5 and 5 eV, a small sphere of it in water absorbs with its most prominent peak at 1.59 eV, where its cross-section for each volume is 190 μm² per μm³ and ε is −3.5 + 0.60i for the polarisation that absorbs most. The sphere's plasmon needs ε₁ near −3.5 and a small ε₂.", "From 0.3 eV, the lowest energy that is looked at, to 1.94 eV the crystal is hyperbolic: ε₁ is negative for one polarisation and positive for another, and in both larger in size than ε₂. The loss matters least at 1.18 eV, where ε is −11 + 1.4i across c and 4.7 + 0.00i along c. Its upper end is set by the negative ε₁, and just beyond it ε is −0.32 + 0.36i across c."]}, "run_times": {"this_property": ["r²SCAN single point with independent-particle optics (7 atoms, 576 k-points, 91 bands, k·p interpolation between the k-points): 35 s on 4 vCPUs (Intel Xeon)."]}}